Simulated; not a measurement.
{"formula": "Nb4AlC3", "space_group": "P6_3/mmc", "property": "Seebeck coefficient against doping and temperature", "of": {"carriers": "electrons"}, "method": {"name": "Boltzmann equation at a constant relaxation time, on HSE06's bands with spin–orbit coupling, as our own script fitted them to its levels and r²SCAN's", "program": "The DFT code and BoltzTraP2 26.3.1", "known_error": "In our tests on five undoped semimetals at 300 K, it had the wrong sign in two, and missed the measured coefficients by 8 to 79 μV/K, while it gave another, Fe₂VAl, a false gap of about 1 eV. In later tests with the DFT code on ScAs and WSi₂, whose bands overlap by over 1 eV, it had the right signs, and missed their small coefficients by up to 7 μV/K. Our only test on a doped crystal whose bands overlap by over 0.1 eV in r²SCAN was Cu₃SbSe₄, which is really a semiconductor, and there it missed measured coefficients by up to 370 μV/K. Our checks add no k-points between the lines that a note describes, so a value can occasionally be off by several times what they show, above all where many bands cross near an edge, as in a supercell."}, "notes": ["Each mass is that of one parabolic band with as many electrons and the same conductivity or Seebeck coefficient. Those are of the electrons alone, and count the undoped crystal's own among them.", "The values without an axis are for grains of all orientations side by side.", "While one sign of carrier conducts, the coefficient depends on how the relaxation time changes with energy, and not on its length. The second set of values has scattering in proportion to the density of states, which in doped crystals missed measurements by more, nearly always falling short, and sometimes had the wrong sign. Among undoped semimetals it had the measured sign in CoSi, NbP, NbAs, TaAs and ScAs, but on r²SCAN's bands not in Fe₂VAl.", "Doping only moves the Fermi level in the static crystal's bands, which is crude at 10²¹ per cm³. Phonon drag and polarons are left out, and whether the crystal can be so doped or so heated isn't calculated."], "caution": "Some of these results are doubtful; see the notes after them.", "values": {"net_doping_per_cm3": [1e+18, 1e+19, 1e+20, 1e+21], "seebeck_coefficient_microvolt_per_K": {"300 K": [-14, -14, -14, -15], "600 K": [-27, -27, -27, -28], "900 K": [-38, -38, -38, -38]}, "seebeck_coefficient_with_scattering_by_density_of_states_microvolt_per_K": {"300 K": [1, 1, 0, 0], "600 K": [-2, -2, -2, -2], "900 K": [-8, -8, -8, -7]}, "seebeck_coefficient_by_axis_microvolt_per_K": {"a": {"300 K": [-12, -12, -12, -13], "600 K": [-25, -25, -25, -26], "900 K": [-34, -34, -34, -35]}, "c": {"300 K": [-22, -22, -22, -22], "600 K": [-40, -40, -40, -40], "900 K": [-55, -55, -55, -54]}}, "conductivity_over_relaxation_time_1e18_per_ohm_m_s": {"300 K": [210, 210, 210, 230], "600 K": [210, 210, 210, 230], "900 K": [210, 210, 210, 230]}, "conductivity_over_relaxation_time_by_axis_1e18_per_ohm_m_s": {"a": {"300 K": [270, 270, 270, 290], "600 K": [270, 270, 270, 290], "900 K": [270, 270, 270, 290]}, "c": {"300 K": [93, 94, 95, 110], "600 K": [95, 95, 97, 110], "900 K": [97, 97, 98, 110]}}, "undoped_seebeck_coefficient_microvolt_per_K": {"300 K": -14, "600 K": -27, "900 K": -38}, "undoped_seebeck_coefficient_with_scattering_by_density_of_states_microvolt_per_K": {"300 K": 1, "600 K": -2, "900 K": -8}, "undoped_seebeck_coefficient_by_axis_microvolt_per_K": {"a": {"300 K": -12, "600 K": -25, "900 K": -34}, "c": {"300 K": -22, "600 K": -40, "900 K": -55}}, "undoped_conductivity_over_relaxation_time_1e18_per_ohm_m_s": {"300 K": 210, "600 K": 210, "900 K": 210}, "undoped_conductivity_over_relaxation_time_by_axis_1e18_per_ohm_m_s": {"a": {"300 K": 270, "600 K": 270, "900 K": 270}, "c": {"300 K": 93, "600 K": 95, "900 K": 97}}, "undoped_carriers_of_each_sign_per_cm3": {"300 K": 6.2e+21, "600 K": 6.2e+21, "900 K": 6.1e+21}, "fermi_level_above_the_conduction_band_bottom_eV": {"300 K": [0.77, 0.77, 0.77, 0.82], "600 K": [0.76, 0.76, 0.77, 0.81], "900 K": [0.75, 0.75, 0.76, 0.8]}, "conductivity_mass_in_electron_masses": {"300 K": [1.3, 1.3, 1.3, 1.2], "600 K": [1.2, 1.2, 1.2, 1.2], "900 K": [1.2, 1.2, 1.2, 1.2]}, "seebeck_mass_in_electron_masses": {"300 K": [1.8, 1.8, 1.9, 2.2], "600 K": [1.9, 1.9, 1.9, 2.1], "900 K": [1.8, 1.8, 1.8, 1.9]}, "highest_power_factor_over_relaxation_time_1e10_W_per_m_K2_s": {"300 K": 5.0, "600 K": 18, "900 K": 33}, "doping_at_that_power_factor_per_cm3": {"300 K": 1e+21, "600 K": 1e+21, "900 K": 1e+21}, "seebeck_coefficient_at_that_power_factor_microvolt_per_K": {"300 K": -15, "600 K": -28, "900 K": -38}, "overlap_of_these_bands_eV": 1.8}, "structure": {"cell": {"a": 3.142, "c": 24.278}, "sites": [["Nb", "4e", 0, 0, 0.157], ["Nb", "4f", "1/3", "2/3", 0.0551], ["Al", "2c", "1/3", "2/3", 0.25], ["C", "2a", 0, 0, 0], ["C", "4f", "1/3", "2/3", 0.6083]], "relaxed_in": "r²SCAN", "starting_structure": "a calculated one from the Materials Project"}, "ground_state": {"method": "r²SCAN", "program": "dft", "energy_above_hull_meV_per_atom": 10, "magnetic_order": "none"}, "notes_on_the_results": {"notes": ["The bands are r²SCAN's, corrected by a fit to HSE06's own levels at 48 k-points. Near the edges the fit misses a point that is left out of it by about 15 meV, on average.", "The bands have an overlap of 1.80 eV, against an overlap of 1.57 eV in r²SCAN with spin–orbit coupling. A narrow gap or an overlap can change much with the method, and these results with it. HSE06 was made self-consistent on a thin k-mesh, which can widen a narrow gap by about 0.05 eV.", "The sums count the calculated bands' states within 1.2 eV of the band edges, with BoltzTraP2's limit on the Fermi function's argument (fd._FD_XMAX) set to 60. For the second set, our script finds the mean squared velocity at each energy in bins of 0.005 meV, on up to eight randomly shifted k-meshes.", "BoltzTraP2 interpolated the bands from 2,430 k-points that symmetry leaves distinct, and misses further points in and around the overlap by about 6 meV. The crystal's lattice planes lie up to 24.3 Å apart, so each k-point near a band edge was put on a line of 16 across the zone, at right angles to those planes. As a check, the sums were repeated with lines of half as many, and with a Fourier series that is smoother from one line to the next, and on a coarser mesh of the interpolated bands, each time with other random shifts. That changes the given tables of Seebeck coefficients and conductivities by 5% or less, with a coefficient's size taken as at least 86 μV/K and at most 500.", "If the real crystal has a gap, even HSE06 may leave it too narrow or closed, since the structure was relaxed without one, which can move the bonds that set it.", "The undoped crystal's own electrons and holes change the coefficient by 10 μV/K or more up to 10²⁰ per cm³ at 300 K, up to 10²¹ at 600 K and up to 10²¹ at 900 K, and the second set's often at heavier doping and lower temperature too. Those values hang on the overlap, and on giving electrons and holes the same relaxation time.", "The undoped values hang on the overlap, and the coefficient above all on the assumption that electrons and holes have the same relaxation time. At 300 K the two sets disagree even in its sign, so the bands alone don't settle it.", "The highest power factor is sought among the dopings of 10¹⁷ to 10²¹ per cm³ that give the coefficient the carriers' own sign, and leave the Fermi level within 0.5 eV of the overlap. At 300, 600 and 900 K it is still rising at one of those limits. At 300, 600 and 900 K its coefficient is under 100 μV/K in size, so the carriers' own conduction of heat would leave a poor thermoelectric."]}, "run_times": {"this_property": ["r²SCAN+SOC single point with band energies, 32 runs (16 atoms, 338 k-points): from 17 s (bands at 4 k-points) to 6.8 min (bands at 92 k-points) on 16 vCPUs, summing to 53 min.", "Gaussian-process model of a hybrid's correction to the bands, 4 runs: 2 s each on 4 vCPUs (Intel Xeon), summing to 8 s.", "HSE06+SOC single point with band energies, 4 runs (16 atoms, 27 k-points, light settings): from 6.4 min (bands at 9 k-points) to 14 min (bands at 12 k-points) on 16 vCPUs, summing to 34 min.", "BoltzTraP2, band interpolation and Boltzmann transport, 4 runs (16 atoms, 24 bands): from 3.1 min to 4.8 min (both of those: 2,430 irreducible k-points) on 4 vCPUs (AMD EPYC), summing to 16 min.", "Together these used 24 vCPU-hours."]}}